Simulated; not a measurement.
{"formula": "La6MgZn5", "space_group": "Immm", "property": "orbital make-up of the electronic states", "method": {"name": "r²SCAN, with Löwdin's projections of the states", "program": "our DFT code", "known_error": "In our tests on 61 crystals, our DFT code and VASP agreed within 0.05 eV on a centre and 1 point on a share nine times in ten, but another choice of orbitals often changes a share by 10 to 60% of itself, and typically moves a centre by 0.1 eV, or by 0.3 for an early metal's d and 0.7 for a metal's p."}, "notes": ["Our DFT code projects the states on free atoms' orbitals, made orthogonal by Löwdin's method, and our own script averages over energy, so counts and shares are approximate.", "A shell's centre is the mean energy of the middle 80% of its filled states, over all its element's atoms, and its marks are the means around their 10% and 90% points. Its count includes its share of the bonds, so a formally empty shell has one too.", "In our tests against measurement (in arXiv:1505.05245 and arXiv:2007.11150), r²SCAN put the d states of Zn and Cd 1.6 to 3.2 eV too high.", "Energies are from the Fermi level, and states are counted down to −12 eV, or −17 for La 5d and Zn 3d. A shell may have gaps between its marks, so its centre is a mean and needn't be a level. Weight in a distant band can pull a mark far out, and the centre too.", "Densities of states are of both spins, and are converged to about 5%, except beside narrow peaks and in dips. Those at the Fermi level are averaged over about 0.1 eV, so beside a steep edge they take in its tail.", "The rest of the states lies in shells that aren't named, such as most elements' outer s, or in no orbital, as between the atoms. Most metals' empty p shells aren't projected on, so their neighbours' counts and shares take in part of that weight.", "The d shell of La is wide enough to take in part of the neighbours' states, so its weight in the filled states and at the Fermi level can be too high.", "The f shell of La is empty in the free atom, so its count is mixed in from other states, and its weight in the filled states and at the Fermi level depends much on the projection."], "values": {"filled_shells": {"La 5d": {"electrons_per_atom": 2.7, "centre_eV": -1.47, "lower_mark_eV": -4.2, "upper_mark_eV": -0.2}, "La 4f": {"electrons_per_atom": 0.1, "centre_eV": -0.87, "lower_mark_eV": -3.5, "upper_mark_eV": -0.1}, "Zn 3d": {"electrons_per_atom": 9.9, "centre_eV": -7.15, "lower_mark_eV": -7.3, "upper_mark_eV": -7.1}}, "states_at_the_fermi_level_per_eV_per_atom": 0.99, "mean_states_per_eV_per_atom_in_ranges_from_the_fermi_level": {"−1.5 to 0 eV": 0.85, "−0.3 to 0 eV": 0.91, "0 to 0.3 eV": 1.05, "0 to 1.5 eV": 1.06}, "shares_at_the_fermi_level_percent": {"La 5d": 75, "La 4f": 7, "Zn 3d": 1, "the rest": 17}, "states_at_the_fermi_level_per_eV_per_atom_of_its_element": {"La 5d": 1.49, "La 4f": 0.14, "Zn 3d": 0.019}}, "structure": {"cell": {"a": 5.347, "b": 7.574, "c": 16.071}, "sites": [["La", "4g", 0, 0.2665, 0], ["La", "8l", 0, 0.2425, 0.3277], ["Mg", "2b", 0, 0.5, 0.5], ["Zn", "2c", 0.5, 0.5, 0], ["Zn", "4i", 0, 0, 0.1542], ["Zn", "4j", 0.5, 0, 0.3335]], "relaxed_in": "r²SCAN", "starting_structure": "a calculated one from the Alexandria database"}, "ground_state": {"method": "r²SCAN", "program": "our DFT code", "energy_above_hull_meV_per_atom": 7, "magnetic_order": "none"}, "notes_on_the_results": {"notes": ["Within 1.5 eV of the Fermi level the density of states, per eV and atom and averaged over about 0.1 eV, is highest (1.97) at +1.15 eV. Within 1.5 eV of the Fermi level it is lowest (0.26) at +0.65 eV."]}, "run_times": {"this_property": ["Our DFT code, r²SCAN single point with density of states (12 atoms, 7×7×7 k-mesh, 13×13×13 k-mesh for the density of states): 63 s on 16 vCPUs (AMD EPYC)."]}}